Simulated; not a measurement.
{"formula": "Ti3Zn2In2", "space_group": "Cmmm", "property": "Bader charges", "method": {"name": "r²SCAN, with Bader's analysis of the density", "program": "our DFT code", "known_error": "In our tests on over 100 crystals, our DFT code's and VASP's mean charges of an element differed by 0.01 e in the median, and by about 0.3 e at most, in perchlorates, where our DFT code's match a calculation with all the electrons."}, "notes": ["Sites are numbered by element in the order of the structure's list, and are given only where an element's atoms differ by 0.05 e or more.", "A Bader charge is not an oxidation state: in a salt it's usually smaller, and in an alloy it also counts how the atoms share the space.", "Our own script averages the atoms' charges, and gives any maximum of the density on a bond between two like atoms of a non-metal or metalloid to those atoms.", "Electrons between the atoms, as in an electride, count as an atom's unless the density has a maximum there.", "The remaining notes are on the crystal's structure and ground state.", "r²SCAN can give a metal moments that are too large, or that the real one lacks, and can choose the wrong order."], "values": {"mean_charges_e": {"Ti": 1.0, "Zn": -0.65, "In": -0.86}, "charges_of_unlike_sites_e": {"Ti1": 0.89, "Ti2": 1.06}, "mean_basin_volumes_Å3": {"Ti": 13.1, "Zn": 16.9, "In": 24.1}}, "structure": {"cell": {"a": 4.255, "b": 19.197, "c": 2.972}, "sites": [["Ti", "2a", 0, 0, 0], ["Ti", "4i", 0, 0.1584, 0], ["Zn", "4j", 0, 0.2815, 0.5], ["In", "4j", 0, 0.4209, 0.5]], "relaxed_in": "r²SCAN", "starting_structure": "a calculated one from the Alexandria database"}, "ground_state": {"method": "r²SCAN", "program": "our DFT code", "energy_above_hull_meV_per_atom": 24, "magnetic_order": "antiferromagnetic"}, "run_times": {"this_property": ["Our DFT code, r²SCAN single point with Bader charges (14 atoms, 360 k-points, spin-polarised): 53 s on 16 vCPUs (AMD EPYC)."]}}